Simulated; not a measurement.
{"formula": "CoBr2", "space_group": "P-3m1", "property": "the gap and the moments in HISS, a hybrid with two range separations", "method": {"name": "a middle-range hybrid, starting from the crystal as relaxed in r²SCAN+U+rVV10 (U = 2.3 eV on Co)", "program": "dft", "run_in": "HISS", "in_general": "HISS has exact exchange only at middle range (Lucero et al., 2012). Spin–orbit coupling and zero-point motion are left out. Allowing for those, in our tests it usually beat HSE06 in main-group semiconductors above 1.5 eV (tetrahedral ones mostly within 0.3), copper and silver halides, and wide-gap ionic crystals, though there it stays too narrow. Narrower gaps were too wide, and transition-metal oxides' by up to 3 eV. The DFT code gives the levels and the moments, and our own scripts find the band edges among them.", "caveats": ["The authors of HISS fitted its three parameters partly to the band gaps of a small set of solids, and this crystal may have been among them."]}, "values": {"band_gap_by_HISS_in_eV": 4.47, "excess_of_the_least_direct_gap_over_the_band_gap_by_HISS_in_eV": 0}, "structure": {"cell": {"a": 3.745, "c": 6.101}, "sites": [["Co", "1a", 0, 0, 0], ["Br", "2d", "1/3", "2/3", 0.2356]], "relaxed_in": "r²SCAN+U+rVV10 (U = 2.3 eV on Co)", "starting_structure": "a calculated one from the Materials Project"}, "notes_on_the_results": {"notes": ["The DFT code calculated the crystal as relaxed in r²SCAN+U+rVV10, with no atom moved and in its magnetic order, in HISS, which has exact exchange only at middle range, on PBE: at most 36%, where two electrons are 0.8 Å apart, and none where they meet or are far apart.", "Band gap (HISS): 4.47 eV, direct. That is in the zone of the magnetic cell, which is twice as large as the crystal's primitive cell and folds its bands. r²SCAN+U+rVV10's own gap is 2.66 eV, and direct.", "Moments in HISS: Co 2.71 (2.66 before) μB, with a net moment of 0.00 μB per formula unit."]}, "run_times": {"this_calculation": ["HISS single point with band energies (6 atoms, 72 k-points, bands at 1 k-point, spin-polarised): 97 s on 16 vCPUs (Intel Xeon)."]}}